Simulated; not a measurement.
{"material": "amorphous La₅₈Hf₃₃Al₉ oxide", "family": "amorphous high-κ oxides", "design": {"base": "La", "second": "Al", "second_percent": 9, "third": "Hf", "third_percent": 33, "fourth": null, "fourth_percent": 0, "nitrogen": 0}, "nominal_atomic_percent": {"Al": 3.38, "Hf": 12.38, "La": 21.76, "O": 62.48}, "method": "The learned potential PET-MAD-S 1.6 cooled 6 melts of about 100 atoms (starting temperature 4300 to 4500 K) at 96 to 99 K/ps, with its pressure corrected to DFT's, to 45% of their starting temperature, and then to 300 K in a few ps. r²SCAN+rVV10 then relaxed each glass's atoms and volume at 0 K. Springs kept the hot anions from pairing. So fast a quench leaves more disorder than a real glass has, and the composition may really crystallise or unmix. VASP then calculated the cells in r²SCAN+rVV10 at one k-point, without spin. A cell counts as relaxed if no force is over 0.15 eV/Å. A learned potential proposes how the ions follow a strain or a field, and directions in which it slides are pinned. That can leave one cell's modulus a fifth too high. The moduli are Voigt's averages, an upper bound. Neighbours are counted within 1.32 times the cation's usual distance to its three nearest anions, and their means are over the cations. The mean bond length averages each kind of bond's median. The formation energy is from the elements' crystals and molecules, whose runs had their own cutoff and k-meshes, with no correction. The electrons' responses are plain r²SCAN's. The spectrum is of independent electrons on a finer mesh, with the empty bands raised by HSE06's shift. Tauc's line is fitted where α is 30,000 to 200,000 per cm, and no gap is given where it ends well below the cells' lowest transitions. The index is at 633 nm, from ε∞ in a finite field, with that spectrum's dispersion.", "check_against_measurements": {"summary": "Against measurements on dense films and bulk glasses of oxides and oxynitrides, this method's mean error, and its root-mean-square error in a change, were: density 1% low and 5% (45 cases); Young's modulus 18% low and 21% (29 cases); index 1% high and 3% (34 cases); dielectric constant κ 3% low and 37% (76 cases); Tauc gap 13% low and 23% (31 cases, and 1 with no value). Over amorphous materials of all sorts, they were 1% high and 2% for 50 bond lengths, and 1% high and 13% for 53 coordination numbers. No formation energy or thermal conductivity was compared.", "properties": {"density": {"bar": "met", "least_change_taken_as_resolved": "12%"}, "Young's modulus": {"bar": "missed, with an error in a change of 21% (23% among films), against a bar of 11% and 64% for predicting no change", "least_change_taken_as_resolved": "26%"}, "refractive index": {"bar": "missed, with an error in a change of 4.1% among films, against a bar of 3.5% and 19% for predicting no change", "least_change_taken_as_resolved": "7%"}, "dielectric constant κ": {"bar": "missed, with an error in a change of 37% (45% among films), against a bar of 15% and 90% for predicting no change", "least_change_taken_as_resolved": "57%"}, "Tauc gap": {"bar": "missed, with an error in a change of 23%, against a bar of 9% and 39% for predicting no change", "least_change_taken_as_resolved": "26%"}, "mean bond length": {"bar": "missed, with an error in a change of 2.7% among films, against a bar of 2% and 22% for predicting no change", "least_change_taken_as_resolved": "4%"}, "mean coordination number": {"bar": "missed, with an error in a change of 13% (15% among films), against a bar of 10% and 69% for predicting no change", "least_change_taken_as_resolved": "17%"}}}, "known_limit": "In the comparison with measurements, five of nine films with much La or Zr had a calculated κ of 1.6 to 1.8 times the measured one, though two of LaLuO₃ had a third too little. So a rise in κ that comes from adding either may not be real.", "density_g_per_cm3": {"mean": 6.998, "standard_error": 0.018, "cells": 6}, "youngs_modulus_gpa": {"mean": 100.261, "standard_error": 2.397, "cells": 6}, "refractive_index": {"mean": 2.039, "standard_error": 0.004, "cells": 4}, "static_dielectric_constant": {"mean": 22.522, "standard_error": 0.722, "cells": 4}, "tauc_gap_ev": {"mean": 5.375, "standard_error": 0.066, "cells": 4}, "mean_coordination": {"mean": 6.321, "standard_error": 0.037, "cells": 6}, "mean_bond_length_angstrom": {"mean": 2.316, "standard_error": 0.006, "cells": 6}, "formation_energy_ev_per_atom": {"mean": -3.71, "standard_error": 0.009, "cells": 6}, "reuss_lower_bound_on_youngs_modulus_gpa": 91.887, "neighbours": {"Al": {"O": {"number": 4.15, "median_distance_angstrom": 1.77}}, "Hf": {"O": {"number": 5.838, "median_distance_angstrom": 2.075}}, "La": {"O": {"number": 6.931, "median_distance_angstrom": 2.482}}, "O": {"Al": {"number": 0.223, "median_distance_angstrom": 1.77}, "Hf": {"number": 1.158, "median_distance_angstrom": 2.075}, "La": {"number": 2.416, "median_distance_angstrom": 2.482}}}, "spectrum": {"note": "Near and below the gap it includes the defect states that so fast a quench leaves.", "photon_energy_ev": [4.4, 4.9, 5.4, 5.9, 6.4, 6.9, 7.4, 7.9, 8.4], "epsilon_2": [0.0, 0.0, 0.058, 0.42, 1.482, 3.251, 4.472, 4.674, 4.647]}, "notes_on_the_results": {"remarks": ["HSE06's highest filled and lowest empty levels at Γ, which may be a defect's, lie 5.11, 5.24, 5.00, 4.98 eV apart in the cells. It puts the six levels on each side of the gap 1.11 eV further apart, on average, than r²SCAN does.", "Tauc's line is fitted to the cells' mean r²SCAN spectrum of independent electrons, raised by that much, where α is 30,000 to 200,000 cm⁻¹. α first reaches 10,000 cm⁻¹ at 5.50 eV and 100,000 cm⁻¹ at 6.15 eV.", "The cells' own indices are 2.042, 2.044, 2.028, 2.042, and those cells' mean density is 7.007 g/cm³."]}, "run_times": ["melt and quench on the learned potential PET-MAD-S 1.6 (with VASP's single points, to correct its pressure), 6 runs (96 to 104 atoms): 8,119 to 9,483 s each on 4 vCPUs (AMD EPYC).", "r²SCAN+rVV10 relaxation in VASP, 6 runs (96 to 104 atoms): 1,183 to 6,062 s each on 16 vCPUs (AMD EPYC, Intel Xeon).", "r²SCAN response to a field in VASP, 4 runs (96 to 101 atoms): 1,207 to 4,452 s each on 16 vCPUs (AMD EPYC, Intel Xeon).", "r²SCAN+rVV10 force constants in VASP, 4 runs (96 to 101 atoms): 1,304 to 3,466 s each on 16 vCPUs (AMD EPYC).", "r²SCAN+rVV10 elastic constants in VASP, 6 runs (96 to 104 atoms): 1,551 to 5,838 s each on 16 vCPUs (AMD EPYC, Intel Xeon).", "HSE06 levels in VASP, 4 runs (96 to 101 atoms): 284 to 907 s each on 16 vCPUs (AMD EPYC, Intel Xeon).", "r²SCAN optical spectrum in VASP, 4 runs (96 to 101 atoms): 1,308 to 2,347 s each on 16 vCPUs (AMD EPYC)."]}